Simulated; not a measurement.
{"formula": "Ba2CoInO5", "space_group": "P2_1", "property": "lattice thermal conductivity", "of": {"temperature_K": 600}, "method": {"name": "the phonons' Boltzmann equation with three-phonon, four-phonon and isotope scattering but none by spins, and wave-like tunnelling between branches, on forces from r²SCAN+U", "program": "The DFT code, phono3py 4.13 and FourPhonon 1.3, with our own scripts for the force constants", "known_error": "In our tests near 300 K, some in PBEsol, crystals that were too anharmonic for this method or had imaginary modes came out at 0.3 to 4 times the measured value."}, "notes": ["The crystal is taken as perfectly ordered, and any mixing of its elements on one kind of site, as in a solid solution, would usually lower the conductivity, and greatly if their masses differ widely.", "The forces are those of the antiferromagnetic state that was calculated, at 0 K. Heat that the spins carry is left out, and so is their scattering of phonons. That scattering would lower the lattice's part, above all where the spins are disordered. In our test at 300 K, MnF₂, MnO and MnTe, and NiO and Fe₂O₃ with a U, came out at 0.7 to 1.4 times their measured conductivities, but Cr₂O₃ at 3.4 times.", "An element's sites are numbered in the order in which the structure lists them.", "Wavevectors q are in the reciprocal axes of the conventional cell.", "The remaining notes are on the crystal's structure and ground state.", "In our tests on oxides, the gap in r²SCAN with a U missed measured ones by 0.5 eV on average, and was about as often too wide as too narrow.", "r²SCAN+U can choose the wrong magnetic order, or give one to a crystal that really has none.", "With a U, an order of the d orbitals can distort a crystal far more than it really does."], "caution": "Some of these results are doubtful; see the notes after them.", "structure": {"cell": {"a": 3.455, "b": 10.867, "c": 7.762, "beta": 102.8}, "sites": [["Ba", "2a", 0.1114, 0, 0.2306], ["Ba", "2a", 0.1374, 0.3656, 0.2706], ["Co", "2a", 0.4319, 0.2361, 0.896], ["In", "2a", 0.2123, 0.6589, 0.4162], ["O", "2a", 0.0563, 0.6568, 0.111], ["O", "2a", 0.2873, 0.0305, 0.583], ["O", "2a", 0.3266, 0.2898, 0.6458], ["O", "2a", 0.3484, 0.6785, 0.6932], ["O", "2a", 0.4927, 0.8819, 0.0026]], "relaxed_in": "r²SCAN+U (U = 2.3 eV on Co)", "starting_structure": "a calculated one from the Alexandria database"}, "values": {"conductivity_W_per_m_K": null}, "ground_state": {"method": "r²SCAN+U", "program": "dft", "energy_above_hull_meV_per_atom": 95, "magnetic_order": "antiferromagnetic"}, "notes_on_the_results": {"notes": ["The conductivity isn't settled, since at 600 K the calculated widths of its phonons are on average 8.3% of their frequencies, and we trust this perturbation theory only up to 8%. The fitted force constants give no imaginary phonon.", "The solution itself came to 1.51 W/(m K), as a mean over directions. That and the figures below may be far off, and count as no values. In our tests, crystals that were too anharmonic mostly came out at 0.4 to 0.9 times their measured conductivities, but CuI at 4 times. The force constants were fitted to the forces in 70 randomly displaced supercells, with Born charges found by perturbation theory with PBEsol+U, on the crystal as relaxed in that, with a U of 3.32 eV on Co.", "By direction, the solution came to 2.31 W/(m K) along a, 1.21 along b and 1.09 along c, and its principal values are 1.02, 1.21 and 2.32. The lowest lies 1° from the normal to a and b.", "The heat capacity is 2.51 MJ/(m³ K). In displacements as large as classical thermal motion's, the cubic forces are 29% of the harmonic ones. The strongest bonds set that figure, which says little of a loosely held atom. Over all the modes, most of which carry little heat, the phonons' widths are on average 8.3% of their frequencies. Four-phonon collisions make 9% of the scattering of those that carry the heat.", "Half of the heat is carried by phonons below 46 cm⁻¹, and nine tenths below 148, in a spectrum that reaches 709 and whose widest gap runs from 573 to 656. Half is carried by free paths of over 8.6 nm, in modes that hold 0.82% of the heat capacity. Half is carried by phonons that are faster than 2.2 km/s, and half by those that live longer than 4.1 ps. These medians follow whichever modes still carry the heat, so more scattering can raise them. Those figures are of the mean over directions. In the worst one, half of the heat is carried by modes that hold 0.16% of the heat capacity, and the carriers' velocities have a median component that way of 1.6 km/s, and their lifetimes a median of 7.2 ps. In the best, those are 1.4%, 1.7 km/s and 2.3 ps.", "By frequency, in steps of 50 cm⁻¹ from zero, the shares of the heat are 55, 23, 13, 3, 1 and 2%, with 4% above 300. By branch, counted from the lowest at each wavevector, the first 6 carry 19, 20, 20, 5, 4 and 2%, and the other 48 together 30%.", "These are the 8 modes with the largest shares of the heat on this mesh of 455 wavevectors, each with its number of equivalent wavevectors, its frequency, speed and lifetime, and their joint share: branch 3 at q = (0, 1/5, 0), ×2, 26 cm⁻¹, 4.0 km/s, 18 ps, 3.0%; branch 2 at q = (1/13, 0, 0), ×2, 21 cm⁻¹, 2.7 km/s, 24 ps, 2.4%; branch 3 at q = (0, 1/5, 1/7), ×4, 38 cm⁻¹, 3.9 km/s, 8.4 ps, 2.3%; branch 3 at q = (1/13, 0, 0), ×2, 39 cm⁻¹, 4.9 km/s, 6.6 ps, 2.1%; branch 3 at q = (0, 0, 1/7), ×2, 24 cm⁻¹, 3.6 km/s, 15 ps, 2.0%; branch 3 at q = (1/13, 0, −1/7), ×2, 44 cm⁻¹, 4.8 km/s, 7.3 ps, 2.0%; branch 1 at q = (0, 0, 1/7), ×2, 14 cm⁻¹, 2.5 km/s, 31 ps, 1.9%; branch 2 at q = (1/13, 1/5, 0), ×4, 26 cm⁻¹, 2.5 km/s, 15 ps, 1.9%. The modes nearest Γ also stand for the longer waves that the mesh misses, so their shares, and those of the lowest frequencies, depend on the mesh.", "It would be 7% higher without four-phonon scattering, the same with one isotope of each element, and 2% lower by relaxation times, which treat every collision as resisting the flow. Tunnelling between modes gives 29% of it, or 0.44 W/(m K), which is left out of the shares of the heat above. Our own correction for the longest sound waves, which phono3py's mesh samples poorly, gives 10% of the conductivity. In grains of 100 nm, whose walls scatter every phonon, it is 1.34 W/(m K), or 89% as much. That includes 0.44 W/(m K) of tunnelling, which was calculated again with the walls' scattering added to the modes' widths. Of the heat in those grains, tunnelling aside, half is carried below 53 cm⁻¹ and nine tenths below 160, and the lowest three branches carry 52%. With tunnelling, the conductivity within such a grain is 2.10 W/(m K) along a, 1.05 along b and 0.95 along c. Tunnelling isn't calculated again for the mean values without four-phonon scattering and with one isotope of each element, but is held at 0.44 W/(m K).", "By the fitted force constants, the lowest optical mode at Γ is 63 cm⁻¹, with 46% of its kinetic energy on Ba (25% on Ba1 and 21% on Ba2), 32% on In, 12% on Co and 10% on O; and the lowest mode of the waves that double the cell, at q = (0, 0, 1/2), is 20 cm⁻¹, with 52% of its kinetic energy on Ba (32% on Ba2 and 20% on Ba1), 28% on In and 12% on O. Under 40 cm⁻¹ the fit can be off by tens of cm⁻¹, and can hide a weak instability. A mode can be low because its atoms are heavy, so these shares needn't show which atom is held most loosely.", "At 600 K its phonons are strongly damped. Heat then also shifts their frequencies, which is left out, and can change the value by a third or more.", "A separate calculation of its harmonic spectrum, by frozen waves, found no imaginary mode at its own wavevectors.", "The remaining notes are on the crystal's structure and ground state.", "The crystal's relaxation began in space group Cmc2_1 with 18 atoms in the primitive cell, and didn't keep that symmetry.", "The crystal lies 95 meV per atom above another structure of this formula, one from our own calculations in space group Imma."]}, "run_times": {"this_property": ["Drawing of randomly displaced supercells: 3 s on 4 vCPUs (Intel Xeon).", "r²SCAN+U single point, 74 runs (spin-polarised): from 43 s (108 atoms, 2 k-points) to 9.9 min (180 atoms, 6 k-points) on 16 vCPUs, summing to 3.3 h.", "PBEsol+U single point, 2 runs (36 atoms, 20 k-points, spin-polarised): 68 s to 1.9 min each on 4 vCPUs (Intel Xeon).", "PBEsol+U single point (36 atoms, 72 k-points, spin-polarised): 75 s on 16 vCPUs (Intel Xeon).", "PBEsol+U search for the lowest filling of the orbitals (36 atoms, 6 k-points, spin-polarised, light settings): 2.8 min on 4 vCPUs (Intel Xeon).", "PBEsol+U relaxation (36 atoms, 20 k-points, spin-polarised, 8 steps): 45 s on 16 vCPUs (Intel Xeon).", "PBEsol+U single point with band energies, 2 runs (36 atoms, 72 k-points, spin-polarised): 60 s (bands at 17 k-points) and 2.9 min (bands at 69 k-points) on 16 vCPUs (Intel Xeon).", "PBEsol+U DFPT permittivity and Born charges with their ground state (36 atoms, 36 k-points, further k-points of its own for the field's response, spin-polarised): 10 min on 16 vCPUs (Intel Xeon).", "phono3py and FourPhonon, phonon Boltzmann transport with three-phonon scattering and randomly sampled four-phonon processes, after a fit of force constants to given forces (18 atoms, 455 three-phonon q-points): 12 min on 16 vCPUs (AMD EPYC).", "Together these used 60 vCPU-hours."]}}